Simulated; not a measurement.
{"formula": "KNaEuNbO5", "space_group": "P4/nmm", "property": "altermagnetism and spin splitting", "method": {"name": "r²SCAN", "program": "dft", "known_error": "Its classing of a given order agreed with a second analysis for all 137 antiferromagnets in our tests, so it is as sure as the calculated order and structure."}, "notes": ["In the calculated order, spins are opposed in all of the Eu–Eu pairs at 4.01 Å and in none at 5.68 Å. The real crystal's pattern can be another.", "The remaining notes are on the crystal's structure and ground state.", "r²SCAN puts Eu's filled 4f levels too high, which narrows the gap of a compound of divalent Eu or closes it, and its volume can be 5% too small. It also binds trivalent Eu too weakly, by about 0.6 eV for each Eu atom beyond its usual error, in our test against measurement.", "Beside the open 4f shell of trivalent Ce, Eu or Yb, the gap in r²SCAN usually opens at the 4f levels, and was 4 to 8 times too narrow in our tests on five oxides.", "r²SCAN can choose the wrong magnetic order, or give one to a crystal that really has none."], "caution": "The crystal's structure or ground state is in some doubt; see the notes after the results.", "values": {"is_altermagnet": false, "largest_spin_moment_within_a_sphere_μB": 6.03}, "structure": {"origin_choice": 2, "cell": {"a": 5.676, "c": 8.217}, "sites": [["K", "2a", 0.75, 0.25, 0], ["Na", "2c", 0.25, 0.25, 0.2422], ["Eu", "2b", 0.75, 0.25, 0.5], ["Nb", "2c", 0.25, 0.25, 0.741], ["O", "2c", 0.25, 0.25, 0.9652], ["O", "8j", 0.0184, 0.0184, 0.6691]], "relaxed_in": "r²SCAN", "starting_structure": "a calculated one from the Materials Project"}, "ground_state": {"method": "r²SCAN", "program": "dft", "energy_above_hull_meV_per_atom": 0, "magnetic_order": "antiferromagnetic"}, "notes_on_the_results": {"notes": ["It isn't an altermagnet, since an inversion takes one spin's atoms to the other's, which makes the two spins' bands the same at every k-point. None of the orders that were searched is one.", "The remaining notes are on the crystal's structure and ground state.", "Its Eu has a moment of about 6 μB, which marks it as trivalent, or nearly so. The real trivalent ion has no moment in its ground state, since its orbital moment, which is left out here, cancels its spin. r²SCAN also puts its one empty majority-spin 4f level at or just above the Fermi level, which closes any real gap or makes it far too narrow."]}}